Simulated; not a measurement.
{"formula": "Hf6FeBi2", "space_group": "P-62m", "property": "electric field gradients and quadrupole couplings", "method": {"name": "r²SCAN", "program": "our DFT code", "known_error": "In our tests on 74 crystals, none a known magnet or with a U, 83 quadrupole couplings lay typically 10% from the measured ones, but small ones can be far off, and in four salts with nearly degenerate d orbitals Fe's Mössbauer splittings were mostly 1.6 to 3 times too large."}, "notes": ["The gradients are for atoms at rest. Vzz is the tensor's principal value of largest size. A coupling is the size of eQVzz/h, for the isotope's tabulated quadrupole moment Q (Stone, IAEA, INDC(NDS)-0833, 2021, and for Bi arXiv:2503.19488). A site's number counts its element's sites in the structure's order. The gradients are calculated with harder PAW data than usual, which can change the gradients at elements other than Bi by about a tenth.", "Spin–orbit coupling is left out, which can move the gradients at and beside Hf and Bi. In our tests it moved some heavy elements' by next to nothing, and Bi's in Bi₂Se₃ by over half.", "The remaining notes are on the crystal's structure and ground state.", "r²SCAN puts the magnetic metals Cr, Fe and Co too low in energy beside many of their compounds, so one that has been made can seem unstable, most of all where that element is among its competing phases.", "r²SCAN can give a metal moments that are too large, or that the real one lacks, and can choose the wrong order."], "caution": "Some of these results are doubtful; see the notes after them.", "values": {"sites": {"Hf1": {"Vzz_1e21_V_per_m2": 16.5, "asymmetry": 0.8, "isotope": "177Hf", "quadrupole_coupling_size_MHz": 1347, "highest_NQR_line_MHz": 269}, "Hf2": {"Vzz_1e21_V_per_m2": -10.4, "asymmetry": 0.05, "isotope": "177Hf", "quadrupole_coupling_size_MHz": 844, "highest_NQR_line_MHz": 181}, "Fe": {"Vzz_1e21_V_per_m2": 3.55, "asymmetry": 0.26}, "Bi": {"Vzz_1e21_V_per_m2": -3.77, "asymmetry": 0.26, "Vzz_axis": "along c", "isotope": "209Bi", "quadrupole_coupling_size_MHz": 38.4, "highest_NQR_line_MHz": 6.37}}}, "structure": {"cell": {"a": 7.809, "c": 3.653}, "sites": [["Hf", "3f", 0.3872, 0, 0], ["Hf", "3g", 0.7642, 0, 0.5], ["Fe", "1a", 0, 0, 0], ["Bi", "2d", "1/3", "2/3", 0.5]], "relaxed_in": "r²SCAN", "starting_structure": "a calculated one from the Open Quantum Materials Database"}, "ground_state": {"method": "r²SCAN", "program": "our DFT code", "energy_above_hull_meV_per_atom": 14, "magnetic_order": "antiferromagnetic", "kind_of_order_is_decided_in_this_method": false}, "repeats": [{"of": "a calculation of field gradients", "report": ["Electric field gradients at Bi, by VASP in r²SCAN, for the crystal at rest. Vzz is the tensor's principal value of largest size, in 10²¹ V/m², and η its asymmetry. C_Q is the size of eQVzz/h, for ²⁰⁹Bi, which has spin 9/2 and Q = −422 mb. Every atom is held where it was in our DFT code's calculation of the field gradients.", "Bi: Vzz = −4.65 along c and η = 0.20, so ²⁰⁹Bi has C_Q = 47.4 MHz and its highest NQR line at 7.87 MHz.", "Vzz at other sites: Hf1 +16.0 (with η = 0.87, so of unsure sign), Hf2 −11.5 to −10.4, Fe +3.19.", "Spin–orbit coupling is left out, which can move the gradients at and beside Hf and Bi.", "In our tests in r²SCAN, gradients of over 10²¹ V/m² differed between the two codes by 2.5% in the median, and by 14% or more at one site in ten. At Bi, our DFT code's come from harder PAW data than its usual ones.", "The number of sites follows from the structure, which the repeat holds, so it isn't checked."]}], "notes_on_the_results": {"notes": ["By Löwdin's projections, Bi's p orbital along the axis of Vzz holds 1.21 electrons, and the two across it 1.24 each on average. These counts move charge from anions to cations, so they compare only between sites with like neighbours, and to about 0.03 electron. In our tests an imbalance of under 0.2 electron followed the gradient poorly.", "At Hf1, Hf2 and Fe, a coarser mesh of k-points may change the gradient by up to a quarter, or by 0.04 × 10²¹ V/m² where it is small.", "The gradients are those of the magnetic state, whose order, uneven filling of the orbitals or slight distortion can give a site a gradient or an asymmetry that the structure's symmetry forbids. Where it makes a site's atoms differ, the largest is given. Vzz runs from −10.4 to −9.4 at Hf2. An NQR line leaves out the hyperfine field of that order, which would split it.", "The remaining notes are on the crystal's structure and ground state.", "The magnetic order is undecided, since the lowest states are too close to rank with confidence.", "In its magnetic order, a distortion strains the crystal by up to 0.2% and shifts atoms by up to 0.04 Å, which is averaged out in the structure that is given."]}, "run_times": {"this_property": ["Our DFT code, r²SCAN single point with electric field gradients, 2 runs (18 atoms, spin-polarised, 800 eV cutoff): 20 min (240 k-points) and 84 min (504 k-points) on 16 vCPUs (Intel Xeon).", "Our DFT code, r²SCAN single point (18 atoms, 336 k-points, spin-polarised): 6.1 min on 16 vCPUs (Intel Xeon).", "Together these used 29 vCPU-hours."]}}